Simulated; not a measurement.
{"formula": "AgBiIn4S8", "space_group": "R3m", "property": "electric field gradients and quadrupole couplings", "method": {"name": "r²SCAN", "program": "dft", "known_error": "In our tests on 74 crystals, 83 quadrupole couplings of various elements lay typically 10% from the measured ones, and within 25% four times in five, though small ones can be far off."}, "notes": ["The gradients are for atoms at rest. Vzz is the tensor's principal value of largest size. A coupling is the size of eQVzz/h, for the isotope's tabulated quadrupole moment Q (Stone, IAEA, INDC(NDS)-0833, 2021, and for Bi arXiv:2503.19488). A site's number counts its element's sites in the structure's order. The gradients are calculated with harder PAW data than usual, which can change the gradients at elements other than Bi by about a tenth.", "Spin–orbit coupling is left out, which can move the gradients at and beside Bi and In. In our tests it moved some heavy elements' by next to nothing, and Bi's in Bi₂Se₃ by over half.", "The remaining notes are on the crystal's structure and ground state.", "r²SCAN puts Cu's and Ag's filled d levels too high, so such a compound's gap is typically 0.6 to 1.1 eV too narrow, and can close."], "values": {"sites": {"Ag": {"Vzz_1e21_V_per_m2": -2.57, "asymmetry": 0.0}, "Bi": {"Vzz_1e21_V_per_m2": -9.03, "asymmetry": 0.0, "Vzz_axis": "along c", "isotope": "209Bi", "quadrupole_coupling_size_MHz": 92.1, "highest_NQR_line_MHz": 15.4}, "In1": {"Vzz_1e21_V_per_m2": -0.15, "asymmetry": 0.0, "isotope": "115In", "quadrupole_coupling_size_MHz": 2.8, "highest_NQR_line_MHz": 0.467}, "In2": {"Vzz_1e21_V_per_m2": -1.55, "asymmetry": 0.63, "isotope": "115In", "quadrupole_coupling_size_MHz": 29.0, "highest_NQR_line_MHz": 4.68}, "S1": {"Vzz_1e21_V_per_m2": -0.43, "asymmetry": 0.0, "isotope": "33S", "quadrupole_coupling_size_MHz": 0.725, "highest_NQR_line_MHz": 0.363}, "S2": {"Vzz_1e21_V_per_m2": 8.75, "asymmetry": 0.0, "isotope": "33S", "quadrupole_coupling_size_MHz": 14.7, "highest_NQR_line_MHz": 7.34}, "S3": {"Vzz_1e21_V_per_m2": 8.62, "asymmetry": 0.61, "isotope": "33S", "quadrupole_coupling_size_MHz": 14.5, "highest_NQR_line_MHz": 7.67}, "S4": {"Vzz_1e21_V_per_m2": -0.68, "asymmetry": 0.17, "isotope": "33S", "quadrupole_coupling_size_MHz": 1.14, "highest_NQR_line_MHz": 0.571}}}, "structure": {"cell": {"a": 7.782, "c": 19.203}, "sites": [["Ag", "3a", 0, 0, 0], ["Bi", "3a", 0, 0, 0.3663], ["In", "3a", 0, 0, 0.7494], ["In", "9b", 0.1595, 0.8405, 0.2069], ["S", "3a", 0, 0, 0.1308], ["S", "3a", 0, 0, 0.6152], ["S", "9b", 0.1611, 0.8389, 0.4648], ["S", "9b", 0.1732, 0.8268, 0.9487]], "relaxed_in": "r²SCAN", "starting_structure": "a calculated one from the Alexandria database"}, "ground_state": {"method": "r²SCAN", "program": "dft", "energy_above_hull_meV_per_atom": 22, "magnetic_order": "none"}, "notes_on_the_results": {"notes": ["By Löwdin's projections, Bi's p orbital along the axis of Vzz holds 0.73 electrons, and the two across it 0.70 each on average. These counts move charge from anions to cations, so they compare only between sites with like neighbours, and to about 0.03 electron. In our tests an imbalance of under 0.2 electron followed the gradient poorly."]}, "run_times": {"this_property": ["r²SCAN single point with electric field gradients (14 atoms, 5×5×5 k-mesh, 800 eV cutoff): 43 s on 4 vCPUs (AMD EPYC).", "r²SCAN single point (14 atoms, 5×5×5 k-mesh): 23 s on 4 vCPUs (AMD EPYC).", "Together these used 4.4 vCPU-minutes."]}}